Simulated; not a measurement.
{"formula": "Sc2Mg3Ni2", "space_group": "Cmmm", "property": "plasma frequency and Fermi velocity", "method": {"name": "r²SCAN", "program": "The DFT code and BoltzTraP2 26.3.1", "known_error": "In our tests on 28 metals, its plasma frequencies missed the measured ones by 13% in the median and were mostly too high, most of all in the magnets Fe and FeSn, at 1.7 and 2.6 times the measured."}, "notes": ["BoltzTraP2 interpolated the bands from 292 irreducible k-points. The sums over the Fermi surface are at 300 K, without spin–orbit coupling. The plasma frequency is Drude's, unscreened. All electrons are taken to have one mean free path λ, which isn't calculated. Correlations that make electrons heavier are left out."], "structure": {"cell": {"a": 3.717, "b": 21.219, "c": 3.392}, "sites": [["Sc", "4i", 0, 0.1809, 0], ["Mg", "2a", 0, 0, 0], ["Mg", "4j", 0, 0.4146, 0.5], ["Ni", "4j", 0, 0.2869, 0.5]], "relaxed_in": "r²SCAN", "starting_structure": "a calculated one, made by putting other elements into a structure from the Materials Project or the Crystallography Open Database and relaxing it with the learned potential PET-OMat"}, "values": {"plasma_frequency_eV": 4.33, "rms_fermi_velocity_1e5_m_per_s": 5.28, "resistivity_times_mean_free_path_1e-16_ohm_m2": 14.8, "lowest_plasma_frequency_eV": 3.81, "highest_plasma_frequency_eV": 4.79, "resistivity_times_mean_free_path_along_best_axis_1e-16_ohm_m2": 13.0, "resistivity_times_mean_free_path_along_worst_axis_1e-16_ohm_m2": 16.2}, "ground_state": {"method": "r²SCAN", "program": "dft", "energy_above_hull_meV_per_atom": 0, "magnetic_order": "none"}, "notes_on_the_results": {"notes": ["The plasma frequency is 4.79 eV along a, 4.32 along c and 3.81 along b, with a root mean square of 4.33. On their own k-mesh, these sums have 0.49 states per eV and atom at the Fermi level.", "The resistivity times λ is 13.0 × 10⁻¹⁶ Ω m² along a, 15.6 along c and 16.2 along b, with a harmonic mean of 14.8."]}, "run_times": {"this_property": ["r²SCAN single point with band energies (7 atoms, 336 k-points, bands at 125 k-points): 18 s on 4 vCPUs (AMD EPYC).", "r²SCAN single point with band energies, 2 runs (7 atoms, 336 k-points): 10 s (bands at 320 k-points) and 13 s (bands at 292 k-points) on 16 vCPUs (AMD EPYC).", "BoltzTraP2, band interpolation and Boltzmann transport, 2 runs (7 atoms, 7 bands): 6 s (125 irreducible k-points) and 7 s (292 irreducible k-points) on 4 vCPUs (AMD EPYC).", "Together these used 8.2 vCPU-minutes."]}}